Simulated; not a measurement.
{"formula": "Rh2O3", "space_group": "R-3c", "property": "relaxed structure and ground state", "method": {"name": "vdW-DF2", "program": "VASP 6.6.1", "in_general": "The crystal is relaxed with density functional theory in VASP, a plane-wave PAW code, using vdW-DF2, a nonlocal van der Waals functional, with spin. DFT starts from a learned potential's guess (PET-MAD or PET-OMat) where that lies near the starting structure, and from the starting structure too where the guess goes far. A few collinear magnetic orders are tried wherever a moment survives, and the relaxation keeps the starting symmetry unless such an order lowers it. All this is at 0 K, for perfectly ordered crystals, without zero-point energy, spin–orbit coupling or a Hubbard U. VASP gives the energies, forces and stresses, and our own optimiser moves the atoms and the cell, with the stress corrected for the finite cutoff."}, "values": {"volume_Å3_per_atom": 11.66, "density_g_per_cm3": 7.23, "formation_energy_eV_per_atom": -0.986, "band_gap_eV": 0.56, "least_direct_gap_eV": 0.82, "magnetic_order": "none"}, "structure": {"cell": {"a": 5.319, "c": 14.272}, "sites": [["Rh", "12c", 0, 0, 0.15], ["O", "18e", 0.299, 0, 0.25]], "relaxed_in": "vdW-DF2", "starting_structure": "a calculated one from the Materials Project", "before_relaxation": {"space_group": "R-3c", "cell": {"a": 5.143, "c": 13.887}, "sites": [["Rh", "12c", 0, 0, 0.1508], ["O", "18e", 0.2999, 0, 0.25]]}}, "notes_on_the_results": {"notes": ["Relaxed Rh₂O₃: space group R-3c, 10 atoms in the primitive cell, 11.66 Å³ per atom, 7.23 g/cm³", "Neighbours: Rh has 6 O (3 at 2.10 and 3 at 2.14 Å) [RhO₆ octahedron, angles 80 to 101°]. O has 4 Rh (2 at 2.10 and 2 at 2.14 Å). The shortest Rh–Rh distance is 2.86 Å.", "Formation energy: −0.986 eV per atom, from fcc Rh (space group Fm-3m) and O₂ molecules.", "Magnetism: no moments survive from a start with parallel spins.", "Band gap (vdW-DF2): 0.56 eV, indirect, from Γ to the zone-boundary point k = (0, 0.5, 1). The least direct gap is 0.82 eV, at the zone-boundary point k = (0, 0.5, 1). Here k is in the reciprocal axes of the conventional cell."]}, "run_times": {"this_calculation": ["VASP, vdW-DF2 single point, 2 runs (10 atoms): 31 s (50 k-points, spin-polarised, light settings) and 47 s (6×6×6 k-mesh) on 16 vCPUs (AMD EPYC).", "The learned potential PET-OMat, finite-difference Hessian to precondition DFT's relaxation (10 atoms): 10 s on 4 vCPUs (Intel Xeon).", "VASP, vdW-DF2 relaxation (10 atoms, 108 k-points, 4 steps): 1.9 min on 16 vCPUs (AMD EPYC).", "VASP, vdW-DF2 single point with band energies (10 atoms, 6×6×6 k-mesh, bands at 151 k-points): 2.9 min on 16 vCPUs (AMD EPYC).", "Together these used 99 vCPU-minutes."]}}